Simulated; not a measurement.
{"formula": "YGaS3", "space_group": "Ama2", "property": "point defect", "of": {"defect": "F on S's site", "site": ["S", "4b", 0.25, 0.39, 0.7133]}, "method": {"name": "r²SCAN+rVV10 supercell at one k-point, searched from several starting structures in PBEsol, corrected for its size, and set against HSE06's band edges", "program": "VASP 6.6.1, with our DFT code for the band edges and the permittivity, and pydefect 0.10.1 for the correction"}, "notes": ["Charges from +1 to −1 were calculated, in a supercell of 50 atoms whose images lie 10.0 Å apart. There, at one mean-value k-point, away from Γ, VASP relaxed 13 defect structures with PBEsol, and then, with r²SCAN+rVV10, the best at each charge that the defect held. A relaxation stops, often at its first step in the second functional, once it is predicted to gain under 4 meV more in the first or 8 meV in the second, and that gain is counted. One that runs out of steps may have up to 50 meV left. The size correction (after Kumagai and Oba) uses a static permittivity of 5.8 to 11.4 by axis. Of three sites it is on the one that is lowest at a charge of +1, by 0.04 and 0.04 eV in PBEsol. Its other charges were started only there, and on another site its levels may differ.", "The remaining notes are on the crystal's structure and ground state.", "The gap in r²SCAN+rVV10 is typically 20 to 30% too narrow, by our tests."], "caution": "Some of these results are doubtful; see the notes after them.", "values": {"host_band_gap_eV": 2.85, "stable_charges": [1, 0, -1], "transition_levels": [{"charges": "+1/0", "above_valence_band_eV": 1.88, "below_conduction_band_eV": 0.96}, {"charges": "0/-1", "above_valence_band_eV": 2.02, "below_conduction_band_eV": 0.83}], "formation_energy_with_fermi_level_at_valence_band_top_eV": {"+1": -0.26, "0": 1.62, "-1": 3.64}, "formation_energy_with_fermi_level_in_mid_gap_eV": 1.17, "growth_for_these_energies": {"favours_the_defect": "most", "chemical_potentials_from_elements_at_0_K_eV": {"F": -4.6, "S": -0.98}, "in_equilibrium_with": ["the phases into which the crystal would decompose, in its place", "solid Ga₂S₃ from the Materials Project", "solid Y₃GaS₆ from the Materials Project", "solid GaS from the Materials Project", "solid YSF from the Materials Project"]}, "unpaired_electrons": {"+1": 0, "0": 1, "-1": 0}, "capture_of_a_carrier": {"charge_before": 0, "captures": "hole", "zero_phonon_line_eV": 1.88, "relaxation_energy_eV": 0.92, "mean_phonon_energy_meV": 29, "huang_rhys_factor": 32.1, "classical_barrier_to_nonradiative_capture_eV": 0.25, "emission_peak_if_radiative_eV": 0.96, "emission_width_at_300_K_eV": 0.54}}, "structure": {"cell": {"a": 3.861, "b": 20.722, "c": 6.328}, "sites": [["Y", "4b", 0.25, 0.1698, 0], ["Ga", "4b", 0.25, 0.3834, 0.0646], ["S", "4b", 0.25, 0.0713, 0.7063], ["S", "4b", 0.25, 0.2822, 0.2301], ["S", "4b", 0.25, 0.39, 0.7133]], "relaxed_in": "r²SCAN+rVV10", "starting_structure": "a calculated one from the Alexandria database"}, "ground_state": {"method": "r²SCAN+rVV10", "program": "our DFT code", "energy_above_hull_meV_per_atom": 63, "magnetic_order": "none"}, "notes_on_the_results": {"notes": ["Aligned by the mean electrostatic potential, HSE06's valence-band top lies 0.38 eV below r²SCAN+rVV10's, and its conduction-band bottom 0.24 eV above r²SCAN+rVV10's, whose gap is 2.22 eV with the supercell's settings. Unless it is said below, a deep level stays put while those edges move, so its depth changes by that edge's shift.", "At a charge of +1, it has 1 Ga at 2.17 Å and 2 Y at 2.39 Å, where S had 1 Ga at 2.23 Å and 2 Y at 2.66 Å, and lies 0.6 Å off the site. At a charge of 0, with one unpaired electron and 50% of the atoms' spin on one Ga, it has 2 Y at 2.18 Å, where S had 1 Ga at 2.23 Å and 2 Y at 2.66 Å (of which 1 Ga is now 2.81 Å away), and lies 0.8 Å off the site. At a charge of −1, it has 2 Y at 2.16 Å, where S had 1 Ga at 2.23 Å and 2 Y at 2.66 Å (of which 1 Ga is now 2.94 Å away), and lies 1.0 Å off the site.", "These energies put the crystal 63 meV per atom above its competing phases of other formulas, so it is taken as level with them, which narrows the chemical potentials' range or fixes them.", "At a charge of 0 the defect can capture a hole from the valence-band top, which frees 1.88 eV. The atoms then move, by 5.1 amu^½ Å in mass-weighted distance, and give 0.92 eV to phonons, so the emission peaks at 0.96 eV. Of that relaxation, 0.16 eV is the correction for the cell's size, mostly for the ions' polarisation beyond it. The motion and its forces are only those within the cell. By the forces that set off that motion, the phonons' mean energy is 29 meV, and so the Huang–Rhys factor is 32. That makes the band 0.38 eV wide at half its height in the cold, and 0.54 eV at 300 K. The two states' parabolas cross 0.25 eV up, which is the classical barrier to capture without light. Any error in HSE06's gap passes into these energies. Stiff modes rule the phonons' mean energy, so the Huang–Rhys factor is a lower bound. In our tests in GaN, this method's emission peaks were 0.15 to 0.9 eV too low.", "F₂ is taken as no richer than at 1000 K and 1 bar, and all else is at 0 K. With the Fermi level less than 0.26 eV above the valence-band top its energy is below zero, so it would form until it had pushed the Fermi level back. No growth is in equilibrium with so unstable a crystal. Its own atoms' chemical potentials are on average 0.06 eV higher than those that are used, and one element's may be many times that, which would shift the formation energies, but not the levels.", "The charge 0 is stable by only 0.07 eV, which is within this method's error, so it may not be stable at all. Only the nearest neighbours are listed, so longer bonds may be left out. HSE06 often makes so wide a gap too narrow, by a few tenths of an eV or, in the widest, by over 2 eV, so levels may lie further from one edge or both than is given, and one just inside the true gap may be missed. The edges' error also passes into the formation energies of charged states, and of those with a shallow or localised carrier."], "on_the_method": {"known_error": "Twenty donors' levels were 0.15 eV from measured ones on average, but the seven deeper than 0.1 eV were 0.4 off and the worst 1.4; formation energies were 0.5 eV off for Schottky and Frenkel pairs, nearly all in halides, and a like calculation of neutral oxygen vacancies was 0.8 eV off."}}, "run_times": {"this_property": ["Our DFT code, r²SCAN single point, 2 runs (10 atoms): 8 s (36 k-points) and 15 s (144 k-points) on 4 vCPUs (AMD EPYC).", "Our DFT code, r²SCAN single point with band energies, 2 runs (10 atoms, 36 k-points): 12 s (bands at 9 k-points) and 25 s (bands at 61 k-points) on 4 vCPUs (AMD EPYC).", "Our DFT code, HSE06 single point with band energies (10 atoms, 36 k-points, bands at 1 k-point): 29 s on 16 vCPUs (AMD EPYC).", "Our DFT code, r²SCAN single point with band energies (10 atoms, 72 k-points, bands at 4 k-points): 17 s on 4 vCPUs (Intel Xeon).", "Our DFT code, r²SCAN DFPT Γ-point phonons, permittivity and Born charges with their ground state (10 atoms, 60 k-points, further k-points of its own for the field's response): 22 s on 16 vCPUs (AMD EPYC).", "pydefect, finite-size charge corrections, 14 runs: 1 to 4 s each on 4 vCPUs, summing to 30 s.", "Its runs, timed or not, include those on the perfect crystal, and any on an element, but not those behind its hull of competing phases."]}}